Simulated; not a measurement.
{"formula": "Fe2Sc2O7", "space_group": "Fd-3m", "property": "magnetic moments under pressure", "method": {"name": "r²SCAN+U (U = 2.5 eV on Fe), from cells of slightly less and more volume with the shape and atoms relaxed, at 0 K", "program": "dft", "known_error": "In our tests of r²SCAN on three strongly magnetic metals, the net moment's fall with pressure was within 12% of the measured one in two of them, but three times too small in YFe₂, and in 29 crystals whose d ln m/d ln V was 1 or more, another meta-GGA found no magnetic order in half, and typically differed by a factor of two in the rest."}, "notes": ["The remaining notes are on the crystal's structure and ground state.", "r²SCAN+U can choose the wrong magnetic order, or give one to a crystal that really has none."], "caution": "The crystal's structure or ground state is in some doubt; see the notes after the results.", "values": {"log_moment_slope_with_log_volume": 0.26, "hydrostatic_bulk_modulus_GPa": 206}, "structure": {"origin_choice": 2, "cell": {"a": 9.692}, "sites": [["Fe", "16c", 0, 0, 0], ["Sc", "16d", 0.5, 0.5, 0.5], ["O", "8b", 0.375, 0.375, 0.375], ["O", "48f", 0.3383, 0.125, 0.125]], "relaxed_in": "r²SCAN+U (U = 2.5 eV on Fe)", "starting_structure": "a guess, made by putting other elements into another crystal's structure, and relaxing or resizing it with learned potentials"}, "ground_state": {"method": "r²SCAN+U", "program": "dft", "energy_above_hull_meV_per_atom": 96, "magnetic_order": "ferromagnetic"}, "notes_on_the_results": {"notes": ["With 2% less and more volume (steps of 0.02 in ln V), and the shape and atoms relaxed, in the same magnetic order, the pressure changes by +4.30 and −3.94 GPa, which is a bulk modulus of 206 GPa.", "The integral of the spin density's size, which is 0.79 μB per atom, changes by −0.51% when squeezed and by +0.52% when stretched, so d ln m/d ln V is 0.26. The net moment doesn't change.", "The remaining notes are on the crystal's structure and ground state.", "The Fe ions lie on a symmetry axis and, by a rough count from the net moment, may have their d level partly filled, and no run started from a Jahn–Teller distortion that alternates from ion to ion. So r²SCAN+U could have missed a gap that needs such a distortion, or an order of the orbitals or charges.", "The crystal comes out as a metal with its U, which suits insulators: a U favours moments, and an order of charges or orbitals that would open a gap can be missed."]}, "run_times": {"this_property": ["r²SCAN+U relaxation in a fixed cell, 3 runs (22 atoms, 432 k-points, spin-polarised): from 14 s (1 step) to 22 s (3 steps) on 16 vCPUs (AMD EPYC), summing to 57 s."]}}